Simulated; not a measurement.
{"formula": "RbBaTaS4", "space_group": "Pnma", "property": "band gap", "method": {"name": "HSE06, without phonons or spin–orbit coupling, but for the values that name the coupling", "program": "dft", "known_error": "In our tests on 150 semiconductors to which it gave 1 to 4 eV, HSE06 missed the measured gap by 0.3 eV on average, and was up to about 1 eV too narrow in ionic ones."}, "notes": ["HSE06's band edges were sought on its k-mesh, at points where the ground state's bands lie at or near their edges, and where its own levels pointed to a narrower gap. So a place that symmetry doesn't fix is usually taken from those bands, and is only rough.", "The change that spin–orbit coupling makes to the gap is from HSE06 made self-consistent with it.", "Coordinates of k are in the reciprocal axes of the conventional cell."], "structure": {"cell": {"a": 9.342, "b": 7.019, "c": 12.456}, "sites": [["Rb", "4c", 0.1358, 0.25, 0.0897], ["Ba", "4c", 0.4792, 0.25, 0.8245], ["Ta", "4c", 0.2306, 0.25, 0.4211], ["S", "4c", 0.3065, 0.25, 0.5941], ["S", "4c", 0.4878, 0.25, 0.0863], ["S", "8d", 0.1826, 0.0099, 0.8375]], "relaxed_in": "r²SCAN+rVV10", "starting_structure": "a calculated one from the Materials Project"}, "values": {"band_gap_eV": 3.37, "gap_type": "indirect, but nearly direct", "valence_top_at": "Γ", "conduction_bottom_at": "near k = (0, 0, 0.22)", "least_direct_gap_eV": 3.39, "least_direct_gap_at": "Γ", "band_gap_with_spin_orbit_eV": 3.36, "least_direct_gap_with_spin_orbit_eV": 3.39}, "ground_state": {"method": "r²SCAN+rVV10", "program": "dft", "energy_above_hull_meV_per_atom": 0, "band_gap_eV": 2.77, "band_gap_with_spin_orbit_eV": 2.76, "magnetic_order": "none"}, "notes_on_the_results": {"notes": ["At their nearest, the two edges' k-points lie 0.11 Å⁻¹ apart."]}, "run_times": {"this_property": ["HSE06 single point with band energies, 2 runs (28 atoms): 34 s (12 k-points, bands at 8 k-points) and 44 s (8 k-points, bands at 1 k-point) on 32 vCPUs.", "HSE06+SOC single point with band energies (28 atoms, 8 k-points, bands at 1 k-point): 8.2 min on 8 vCPUs (AMD EPYC).", "Together these used 1.8 vCPU-hours."]}}